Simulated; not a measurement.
{"formula": "ZrO2", "space_group": "P4_2/nmc", "property": "point defect", "of": {"defect": "Ca on Zr's site"}, "method": {"name": "DD-RSH-CAM supercell at one k-point, with the atoms relaxed from where r²SCAN left them after a search in PBEsol, and corrected for its size, with r²SCAN's changes of energy in a larger supercell of 144 atoms", "program": "VASP 6.6.1, with our DFT code for the band gap and the permittivities, and pydefect 0.10.1 for the correction", "known_error": "This sort of defect wasn't checked systematically, but donors' levels deeper than 0.1 eV were 0.4 eV from measured ones on average, and anion vacancies' 0.2 eV; those tests had no larger supercell and no relaxation in the hybrid. This method failed a later check on impurities of many sorts, though it would have passed without the cases in Ge. It missed 6 of 24 measured levels, and we allowed at most a fifth. With each missed one put at a band edge, it was off by 19% of the gap on average, and a guess of mid-gap by 28%. That leaves out 82 more, which it hadn't settled or hadn't been run for. Of the 17 in hosts other than Ge it missed 3, and was off by 14%, against that guess's 25%."}, "notes": ["Charges from 0 to −2 were calculated, in a supercell of 60 atoms whose images lie 9.6 Å apart. There, at one mean-value k-point, away from Γ, VASP relaxed 13 defect structures with PBEsol, and then, with r²SCAN, the best at each charge that the defect held. A relaxation stops, often at its first step in the second functional, once it is predicted to gain under 4 meV more in the first or 8 meV in the second, and that gain is counted. One that runs out of steps may have up to 50 meV left. The size correction (after Kumagai and Oba) uses a static permittivity of 18 to 75 by axis.", "This Ca has no valence electron left to give once the defect's charge is −2, so at 0 the further holes are on the host's atoms. Only the nearest neighbours are listed, so longer bonds may be left out.", "The remaining notes are on the crystal's structure and ground state.", "The gap in r²SCAN is typically 20 to 30% too narrow, by our tests."], "caution": "Some of these results are doubtful; see the notes after them.", "values": {"host_band_gap_eV": 6.66, "stable_charges": [0, -2], "further_charges_may_be_stable": true, "transition_levels": [{"charges": "0/-2", "above_valence_band_eV": 2.04, "below_conduction_band_eV": 4.62}]}, "structure": {"origin_choice": 2, "cell": {"a": 3.601, "c": 5.228}, "sites": [["Zr", "2a", 0.75, 0.25, 0.75], ["O", "4d", 0.25, 0.25, 0.0532]], "relaxed_in": "r²SCAN", "starting_structure": "a calculated one from the Materials Project"}, "ground_state": {"method": "r²SCAN", "program": "our DFT code", "energy_above_hull_meV_per_atom": 27, "magnetic_order": "none"}, "notes_on_the_results": {"notes": ["VASP then relaxed the perfect cell and three of the defect's structures in DD-RSH-CAM, on the same lattice. The perfect cell's atoms moved by up to 0.02 Å, which gained 0.04 eV, and the defect's structures were given the same moves beforehand. The valence-band top is the perfect cell's highest level, moved by r²SCAN's step from its k-point to the true top. The gap of 6.66 eV is DD-RSH-CAM's by our DFT code on r²SCAN's structure, plus the 0.04 eV by which relaxing widened it at the cell's k-point. DD-RSH-CAM's share of exact exchange falls from 100% at short range to 20% at long range, which is the inverse of the crystal's electronic permittivity, and is half way between at 0.3 Å. Where a band edge is made of d levels whose shell isn't full, DD-RSH-CAM's gap can be far too wide: by 1 to 3 eV in the monoxides from MnO to NiO (Liu et al., 2020, J. Phys.: Condens. Matter 32, 015502). In our tests it is 0.7 eV too wide in TiO₂, whose shell is empty, and in LiCoO₂, whose cobalt has no moment, it is 6.5 eV where HSE06 gives 4.2.", "With r²SCAN, VASP also relaxed the states that are stable or nearly so in a larger supercell, of 144 atoms whose images lie 12.7 Å apart, and corrected them likewise. That changed their energies by −0.20 eV at 0, +0.04 eV at −1 and +0.08 eV at −2. DD-RSH-CAM wasn't run in that cell, and its energies at those charges are given the same changes. A still larger cell might move a level by up to as much again, either way.", "As the Fermi level rises through the gap, the defect's charge goes from 0 to −2. (0/−2) lies 2.04 eV above the valence-band top and 4.62 eV below the conduction-band bottom. It takes more than one electron at once (negative U), and there the charge −1 lies 0.54 eV higher. No positive state was found to be stable in the gap.", "Counting from the valence-band top, the study from r²SCAN's energies, in HSE06's gap of 5.7 eV, has (0/−2) at 1.29 eV. That puts (0/−2) 4.42 eV below HSE06's conduction-band bottom.", "At a charge of −2, it has 8 O at 2.28 to 2.49 Å, where Zr had 8 O at 2.06 to 2.41 Å. At a charge of 0, it has 7 O at 2.15 to 2.45 Å, where Zr had 8 O at 2.06 to 2.41 Å (of which 1 O is now 2.72 Å away), and lies 0.3 Å off the site, and one O atom has moved 1.3 Å off its site, and two O have formed a bond of 1.43 Å.", "The defect's own relaxation in DD-RSH-CAM gained 0.07 eV at 0, 0.05 eV at −1 and 0.02 eV at −2.", "No run was made at a positive charge, since the search stops where PBEsol shows no level of the defect's own for more holes, so such a state isn't ruled out.", "The functionals r²SCAN, HSE06 and DD-RSH-CAM agree that this defect can turn negative (an acceptor level), and that it is stable at a charge of 0 and −2. A level counts here however deep it is, and needn't dope the crystal. Further charges may be stable in each. The one level that can be compared is (0/−2): r²SCAN, HSE06 and DD-RSH-CAM put it 23%, 24% and 31% of the way up their gaps, and differ by 8% of the gap. These results aren't independent: each hybrid starts from r²SCAN's structures and spins and tries no other charge, and r²SCAN takes HSE06's band edges.", "Across a series of dopants on Zr's site in this crystal, r²SCAN, HSE06 and DD-RSH-CAM mostly agree on the trend of the levels that all three give as values. Among 11 dopants, 37 pairs of those levels have the same charges and lie at least 5% of the gap apart in some functional, and all three put 35 of these pairs in the same order. That leaves out any level that one of them doesn't settle, on which they may agree less. On whether a dopant can turn positive, negative, both or neither anywhere in the gap, they agree for 9 of the 9 whose stable charges all three give.", "The remaining notes are on the crystal's structure and ground state.", "The crystal lies 27 meV per atom above another structure of this formula, a measured one (COD 2300296) in space group P2_1/c."]}, "run_times": {"this_property": ["Our DFT code, r²SCAN DFPT permittivity and Born charges with their ground state (6 atoms, 150 k-points, further k-points of its own for the field's response): 7 s on 4 vCPUs (AMD EPYC).", "Our DFT code, RPA@r²SCAN dielectric matrix at one q-point with its ground state (6 atoms, 8 k-points, 609 empty bands, 150 eV screening cutoff): 5 s on 4 vCPUs (AMD EPYC).", "Our DFT code, DD-RSH-CAM single point (6 atoms, 72 k-points): 10 s on 16 vCPUs (AMD EPYC).", "Our DFT code, DD-RSH-CAM's screened stand-in single point with band energies (6 atoms, 72 k-points, bands at 4 k-points): 15 s on 16 vCPUs (AMD EPYC).", "Our DFT code, r²SCAN single point (6 atoms, 150 k-points): 6 s on 4 vCPUs (Intel Xeon).", "Our DFT code, HSE06 single point with band energies (6 atoms, 72 k-points, bands at 4 k-points): 11 s on 16 vCPUs (AMD EPYC).", "Our DFT code, r²SCAN single point with band energies (6 atoms, 256 k-points, bands at 4 k-points): 9 s on 4 vCPUs (Intel Xeon).", "Our DFT code, r²SCAN DFPT Γ-point phonons, permittivity and Born charges with their ground state (6 atoms, 150 k-points, further k-points of its own for the field's response): 19 s on 4 vCPUs (AMD EPYC).", "pydefect, finite-size charge corrections, 20 runs: 1 to 4 s each on 4 vCPUs, summing to 43 s.", "Its runs, timed or not, include those on the perfect crystal, and the semilocal search for the defect's structures."]}}